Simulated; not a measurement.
{"subject": "A step of wet etching: the Si–N bond of SiF₃–N(SiH₃)₂, attacked in water by H₃PO₄, with 1 further water molecule", "context": "The cluster is a free molecule that stands for one site of silicon nitride, with no lattice to hold it. The etchant is met in hot phosphoric acid. Clusters and etchants are crossed systematically, so this needn't be a workable etch, and one step's rate isn't a film's etch rate.", "cluster_smiles": "F[Si:1](F)(F)[N:2]([SiH3])[SiH3]", "etchant_smiles": "[OH:3]P(O)(O)=O", "numbered_atoms": "1 is the centre, 2 leaves it, and 3 or an atom like it attacks. Protons on N, O, S and halogens are free to move, so the names are of the starting forms.", "total_charge": 0, "method": {"search": "A learned potential (OrbMol-v2), with a correction for the solvent that we fitted to DFT, searched at random for the complexes, intermediates and saddles, with protons passing directly or by way of the other molecules. It kept only paths on which the named etchant breaks the named bond, though a water may bind the centre too, and which leave the cluster's other bonds whole. So an attack by another of the molecules, on another bond or on a capping group may be faster. Most of that search ran on a quicker network that we taught to copy the potential, which then refined the lowest. All structures are closed shells, so no path by way of radicals, or of the solid's own electrons and holes, was searched.", "structures_and_vibrations": "B3LYP-D4 in PySCF, in a C-PCM continuum of water with SMD's radii (but at least 2 Å for metals), then converged the lowest candidates, followed each saddle downhill to both its ends by relaxations in short steps, and gave the vibrations, by differences of its forces. Its basis is def2-SVP on H to F, and def2-TZVP on heavier atoms without the main groups' f functions, with diffuse functions on N, chalcogens and halogens. Every structure, vibration and energy here is from DFT or beyond. ", "energies": "Final energies are single points by PySCF, in the def2-TZVPD basis with density fitting, in SMD's continuum of water at 25 °C, with SMD18's radii for Br and I and at least 2 Å for each metal. Elements past Kr have def2's scalar-relativistic core potentials, and there is no other relativity, no spin–orbit coupling and no counterpoise correction. The second continuum is C-PCM, with 1.2 times the van der Waals radii (1.32 Å for H, and at least 2.4 Å for metals) and no surface tensions. The values in a vacuum are on the same structures. There most ions with two or more negative charges don't bind their last electrons, which only the basis holds in. CCSD(T) is a composite estimate of its basis limit in a vacuum, with ωB97M-V's solvation energy added: Hartree–Fock in quadruple zeta, MP2's correlation extrapolated from triple and quadruple zeta (both by PySCF), and Psi4's DLPNO-CCSD(T) less its local MP2 in triple zeta, with its normal cut-offs, but for a tight one on pairs and looser ones on triples. The bases are jun-cc-pV(n+d)Z for H, B to F and Al to Cl, cc-pwCVnZ for the d block, and aug-cc-pwCVnZ less its highest diffuse shell for the heavier p block, with core potentials from Cu on. The d block's outer cores and the heavier p block's d shells are correlated, and other cores are frozen. On 14 small reactions of ours, the local approximation was 0.014 eV (0.6% of their mean size) from canonical CCSD(T) on average, and at most 0.04 eV (3%), and bound every complex a little too weakly. ωB97M-V was repeated in def2-QZVPPD, as a check of the basis. Psi4 repeated ωB97M-V as a second code, with PCMSolver's IEF-PCM on the same spheres, in the median of five tilings. It began from PySCF's orbitals in a small basis, and took from PySCF SMD's surface tensions and any core potentials' integrals.", "charges_and_bond_orders": "Charges, Wiberg's bond orders (both in intrinsic atomic orbitals) and frontier levels are ωB97M-V's in SMD. Atoms are numbered by their lines in that point's own structure, and angles are in degrees.", "free_energies": "A free energy adds to each method's energy the zero-point and thermal terms of a rigid rotor and harmonic oscillator, with Grimme's free-rotor entropy for soft modes, at 1 mol/L. Each state is the lowest arrangement that was found for it, with no symmetry number or entropy of conformers, so values are for one bond. Changes of conformer and of hydrogen bonds, the moves of protons away from an intermediate's centre or within the reactants' and products' complexes, and a metal's uptake of water are all taken to be fast.", "barriers_and_rates": "The barrier is the largest rise in free energy along the path, from the separate reactants, their complex, or any intermediate that is reached before that rise's top. B3LYP-D4, with estimated thermal terms, judges which minima off the path are so reached. But where such a minimum seemed deep enough to raise the barrier, and its way in lay within about 30 kJ/mol of that top, ωB97M-V at 25 °C settles it for all methods. Every method's barrier is along the path that is lowest by ωB97M-V, which needn't be its own lowest. Rates are Eyring's, with no tunnelling or recrossing. The continuum is that of pure water at 25 °C at every temperature, which is a rough stand-in for a hot or concentrated bath, and its own entropy is counted in the energy. Bringing molecules together costs a gas's entropy here, so a barrier from the separate reactants probably grows too fast with temperature, by roughly 15 kJ/mol in 100 K, and these rates give no reliable activation energy."}, "known_errors": "These calculations missed their check against measurements, in every method. On 31 measured rates of molecules in water, ωB97M-V's barriers are 13 kJ/mol (17%) off on average, which is over a hundredfold in rate. It orders 49 of 53 clearly different pairs of molecules' rates rightly, but its differences are about as far off as the measured ones are large. Against 19 etch rates of Si, Ge and their compounds, each taken as one site's barrier, it's 27 kJ/mol (30%) off, and orders only 16 of 21 clear pairs rightly, so it doesn't predict selectivities. Its 22 activation energies are 30 kJ/mol (51%) too low on average. No molecule tested an oxidation, fluoride's attack on Si, or any bond of Si or Ge but Si–O, and nothing tested HfO₂, ZrO₂, a low-k film or any III–V compound but AlN. For Si–N bonds, ωB97M-V's barriers are 38 kJ/mol (40%) too low on average against six etch rates of silicon nitride, and they wrongly make it faster than silica in dilute HF. In our own tests, three new searches in place of the one, with an earlier and less thorough way of following them up, moved 102 barriers by 4 kJ/mol (6%) on average, 13 of them by over 10, and by at most 26. Converging and vibrating the structures again in a triple-zeta basis on every atom moved 21 smaller cases' barriers by 1.2 kJ/mol (1.4%) on average, and by at most 4. The forces leave out the grid's response. Adding it, on a finer grid, moved 34 structures' free energies by 0.3 kJ/mol on average (0.4% of a typical barrier), and by at most 3.", "separate_reactants": {"about": "The zero of every level is the cluster alone at 1 mol/L, and the etchant together with its waters at 1 mol/L, each in the continuum.", "cluster": {"centre": "Si2", "centre's_charge": 2.08, "centre's_neighbours": [{"atoms": "Si2–N5", "group": "N(Si)(Si), which leaves", "length_ang": 1.675, "bond_order": 0.83, "charge": -1.36, "hydrogen_bonds_accepted": 0}, {"atoms": "Si2–F1", "group": "F", "length_ang": 1.591, "bond_order": 0.66, "charge": -0.56, "hydrogen_bonds_accepted": 0, "angle_from_the_leaving_atom": 114}, {"atoms": "Si2–F3", "group": "F", "length_ang": 1.592, "bond_order": 0.65, "charge": -0.56, "hydrogen_bonds_accepted": 0, "angle_from_the_leaving_atom": 110}, {"atoms": "Si2–F4", "group": "F", "length_ang": 1.592, "bond_order": 0.66, "charge": -0.56, "hydrogen_bonds_accepted": 0, "angle_from_the_leaving_atom": 114}], "highest_filled_eV": -10.519, "lowest_empty_eV": 0.73}, "etchant_with_its_waters": {"molecules": "H₃PO₄ + H₂O", "highest_filled_eV": -11.222}}, "mechanism": "associative: the centre takes a new group, and the bond breaks afterwards", "lowest_path_found": [{"point": "the reactants' complex", "molecules": "Si₃H₆NF₃ + H₃PO₄ + H₂O", "free_energy_at_25_C_kJ_per_mol": {"ωB97M-V": 25.8, "PBE0-D3(BJ)": 29.9, "r²SCAN-D4": 26.1, "LC-ωPBE-D3(BJ)": 27.6, "ωB97M-V in C-PCM": 30.0}, "energy_without_thermal_terms_by_ωB97M-V_kJ_per_mol": -31.6, "centre": "Si2", "centre's_charge": 2.04, "centre's_neighbours": [{"atoms": "Si2–N5", "group": "N(Si)(Si), which leaves", "length_ang": 1.679, "bond_order": 0.83, "charge": -1.35, "hydrogen_bonds_accepted": 0}, {"atoms": "Si2–F1", "group": "F", "length_ang": 1.597, "bond_order": 0.64, "charge": -0.56, "hydrogen_bonds_accepted": 0, "angle_from_the_leaving_atom": 117}, {"atoms": "Si2–F3", "group": "F", "length_ang": 1.587, "bond_order": 0.66, "charge": -0.56, "hydrogen_bonds_accepted": 0, "angle_from_the_leaving_atom": 116}, {"atoms": "Si2–F4", "group": "F", "length_ang": 1.606, "bond_order": 0.63, "charge": -0.58, "hydrogen_bonds_accepted": 0, "angle_from_the_leaving_atom": 109}]}, {"point": "saddle 1", "what": "Between the two ends of its descents, Si2–O12 forms.", "unstable_mode_per_cm": "101i", "that_mode_mostly_changes": ["Si2–O12"], "free_energy_at_25_C_kJ_per_mol": {"ωB97M-V": 28.3, "PBE0-D3(BJ)": 33.4, "r²SCAN-D4": 29.8, "LC-ωPBE-D3(BJ)": 30.0, "ωB97M-V in C-PCM": 31.3}, "energy_without_thermal_terms_by_ωB97M-V_kJ_per_mol": -32.9, "centre": "Si2", "centre's_charge": 2.02, "centre's_neighbours": [{"atoms": "Si2–N5", "group": "N(Si)(Si), which leaves", "length_ang": 1.688, "bond_order": 0.81, "charge": -1.35, "hydrogen_bonds_accepted": 0}, {"atoms": "Si2–F1", "group": "F", "length_ang": 1.605, "bond_order": 0.63, "charge": -0.56, "hydrogen_bonds_accepted": 0, "angle_from_the_leaving_atom": 120}, {"atoms": "Si2–F3", "group": "F", "length_ang": 1.626, "bond_order": 0.6, "charge": -0.59, "hydrogen_bonds_accepted": 0, "angle_from_the_leaving_atom": 103}, {"atoms": "Si2–F4", "group": "F", "length_ang": 1.595, "bond_order": 0.65, "charge": -0.57, "hydrogen_bonds_accepted": 0, "angle_from_the_leaving_atom": 119}, {"atoms": "Si2–O12", "group": "O(P)", "length_ang": 2.385, "bond_order": 0.17, "charge": -1.0, "hydrogen_bonds_accepted": 0, "angle_from_the_leaving_atom": 83}]}, {"point": "intermediate 1", "what": "an adduct", "molecules": "Si₃H₉PNO₄F₃ + H₂O", "free_energy_at_25_C_kJ_per_mol": {"ωB97M-V": 14.7, "PBE0-D3(BJ)": 16.8, "r²SCAN-D4": 13.4, "LC-ωPBE-D3(BJ)": 13.6, "ωB97M-V in C-PCM": 18.8}, "energy_without_thermal_terms_by_ωB97M-V_kJ_per_mol": -49.3, "centre": "Si2", "centre's_charge": 1.97, "centre's_neighbours": [{"atoms": "Si2–N5", "group": "N(Si)(Si), which leaves", "length_ang": 1.721, "bond_order": 0.77, "charge": -1.33, "hydrogen_bonds_accepted": 0}, {"atoms": "Si2–F1", "group": "F", "length_ang": 1.64, "bond_order": 0.58, "charge": -0.57, "hydrogen_bonds_accepted": 1, "angle_from_the_leaving_atom": 121}, {"atoms": "Si2–F3", "group": "F", "length_ang": 1.678, "bond_order": 0.53, "charge": -0.61, "hydrogen_bonds_accepted": 0, "angle_from_the_leaving_atom": 94}, {"atoms": "Si2–F4", "group": "F", "length_ang": 1.641, "bond_order": 0.59, "charge": -0.59, "hydrogen_bonds_accepted": 0, "angle_from_the_leaving_atom": 123}, {"atoms": "Si2–O11", "group": "O(P)", "length_ang": 1.844, "bond_order": 0.44, "charge": -0.95, "hydrogen_bonds_accepted": 0, "angle_from_the_leaving_atom": 90}]}, {"point": "saddle 2", "what": "Between the two ends of its descents, H24 moves from O13 to N5.", "unstable_mode_per_cm": "1011i", "that_mode_mostly_changes": ["N5–H24", "O13–H24"], "free_energy_at_25_C_kJ_per_mol": {"ωB97M-V": 42.6, "PBE0-D3(BJ)": 38.7, "r²SCAN-D4": 32.2, "LC-ωPBE-D3(BJ)": 36.3, "ωB97M-V in C-PCM": 47.1}, "energy_without_thermal_terms_by_ωB97M-V_kJ_per_mol": -20.3, "centre": "Si2", "centre's_charge": 1.98, "centre's_neighbours": [{"atoms": "Si2–N5", "group": "N(Si)(Si), which leaves", "length_ang": 1.801, "bond_order": 0.62, "charge": -1.23, "hydrogen_bonds_accepted": 1}, {"atoms": "Si2–F1", "group": "F", "length_ang": 1.626, "bond_order": 0.63, "charge": -0.58, "hydrogen_bonds_accepted": 0, "angle_from_the_leaving_atom": 122}, {"atoms": "Si2–F3", "group": "F", "length_ang": 1.708, "bond_order": 0.49, "charge": -0.62, "hydrogen_bonds_accepted": 0, "angle_from_the_leaving_atom": 89}, {"atoms": "Si2–F4", "group": "F", "length_ang": 1.676, "bond_order": 0.52, "charge": -0.61, "hydrogen_bonds_accepted": 0, "angle_from_the_leaving_atom": 92}, {"atoms": "Si2–O10", "group": "O(P)", "length_ang": 1.69, "bond_order": 0.63, "charge": -0.96, "hydrogen_bonds_accepted": 0, "angle_from_the_leaving_atom": 118}], "other_changing_bonds": [{"atoms": "N5–H24", "length_ang": 1.329, "bond_order": 0.39}, {"atoms": "O13–H24", "length_ang": 1.208, "bond_order": 0.43}]}, {"point": "intermediate 2", "what": "an adduct", "molecules": "Si₃H₉PNO₄F₃ + H₂O", "free_energy_at_25_C_kJ_per_mol": {"ωB97M-V": 12.2, "PBE0-D3(BJ)": 13.5, "r²SCAN-D4": 11.9, "LC-ωPBE-D3(BJ)": 6.3, "ωB97M-V in C-PCM": 21.0}, "energy_without_thermal_terms_by_ωB97M-V_kJ_per_mol": -54.6, "centre": "Si2", "centre's_charge": 2.02, "centre's_neighbours": [{"atoms": "Si2–N5", "group": "NH(Si)(Si), which leaves", "length_ang": 1.978, "bond_order": 0.44, "charge": -1.1, "hydrogen_bonds_accepted": 0}, {"atoms": "Si2–F1", "group": "F", "length_ang": 1.654, "bond_order": 0.58, "charge": -0.61, "hydrogen_bonds_accepted": 0, "angle_from_the_leaving_atom": 180}, {"atoms": "Si2–F3", "group": "F", "length_ang": 1.622, "bond_order": 0.61, "charge": -0.57, "hydrogen_bonds_accepted": 0, "angle_from_the_leaving_atom": 88}, {"atoms": "Si2–F4", "group": "F", "length_ang": 1.619, "bond_order": 0.62, "charge": -0.58, "hydrogen_bonds_accepted": 0, "angle_from_the_leaving_atom": 87}, {"atoms": "Si2–O12", "group": "O(P)", "length_ang": 1.661, "bond_order": 0.63, "charge": -0.98, "hydrogen_bonds_accepted": 0, "angle_from_the_leaving_atom": 86}]}, {"point": "saddle 3", "what": "Between the two ends of its descents, Si2–N5 breaks.", "unstable_mode_per_cm": "135i", "that_mode_mostly_changes": ["Si2–N5"], "free_energy_at_25_C_kJ_per_mol": {"ωB97M-V": 25.8, "PBE0-D3(BJ)": 27.5, "r²SCAN-D4": 23.1, "LC-ωPBE-D3(BJ)": 25.4, "ωB97M-V in C-PCM": 34.8}, "energy_without_thermal_terms_by_ωB97M-V_kJ_per_mol": -37.1, "centre": "Si2", "centre's_charge": 2.08, "centre's_neighbours": [{"atoms": "Si2–N5", "group": "NH(Si)(Si), which leaves", "length_ang": 2.499, "bond_order": 0.18, "charge": -1.15, "hydrogen_bonds_accepted": 0}, {"atoms": "Si2–F1", "group": "F", "length_ang": 1.611, "bond_order": 0.63, "charge": -0.58, "hydrogen_bonds_accepted": 0, "angle_from_the_leaving_atom": 178}, {"atoms": "Si2–F3", "group": "F", "length_ang": 1.591, "bond_order": 0.65, "charge": -0.55, "hydrogen_bonds_accepted": 0, "angle_from_the_leaving_atom": 80}, {"atoms": "Si2–F4", "group": "F", "length_ang": 1.588, "bond_order": 0.66, "charge": -0.56, "hydrogen_bonds_accepted": 0, "angle_from_the_leaving_atom": 79}, {"atoms": "Si2–O12", "group": "O(P)", "length_ang": 1.618, "bond_order": 0.7, "charge": -0.97, "hydrogen_bonds_accepted": 0, "angle_from_the_leaving_atom": 80}]}, {"point": "the products' complex", "molecules": "SiH₃PO₅F₃⁻ + Si₂H₈N⁺", "free_energy_at_25_C_kJ_per_mol": {"ωB97M-V": -18.4, "PBE0-D3(BJ)": -18.6, "r²SCAN-D4": -22.0, "LC-ωPBE-D3(BJ)": -22.0, "ωB97M-V in C-PCM": -18.8}, "energy_without_thermal_terms_by_ωB97M-V_kJ_per_mol": -84.3, "centre": "Si2", "centre's_charge": 2.03, "centre's_neighbours": [{"atoms": "Si2–N5", "group": "NH₂(Si)(Si), which leaves", "length_ang": 3.958, "bond_order": 0, "charge": -0.96, "hydrogen_bonds_accepted": 0}, {"atoms": "Si2–F1", "group": "F", "length_ang": 1.683, "bond_order": 0.54, "charge": -0.64, "hydrogen_bonds_accepted": 0}, {"atoms": "Si2–F3", "group": "F", "length_ang": 1.637, "bond_order": 0.59, "charge": -0.59, "hydrogen_bonds_accepted": 0}, {"atoms": "Si2–F4", "group": "F", "length_ang": 1.626, "bond_order": 0.6, "charge": -0.6, "hydrogen_bonds_accepted": 0}, {"atoms": "Si2–O12", "group": "O(P)", "length_ang": 1.78, "bond_order": 0.5, "charge": -0.98, "hydrogen_bonds_accepted": 0}, {"atoms": "Si2–O13", "group": "OH", "length_ang": 1.664, "bond_order": 0.7, "charge": -0.88, "hydrogen_bonds_accepted": 1}]}], "barrier": {"at_25_C_kJ_per_mol": {"ωB97M-V": 42.6, "PBE0-D3(BJ)": 38.7, "r²SCAN-D4": 32.2, "LC-ωPBE-D3(BJ)": 36.3, "ωB97M-V in C-PCM": 47.1}, "range_over_the_methods_kJ_per_mol": 14.9, "that_range_as_percent_of_ωB97M-V's_barrier": 35, "by_ωB97M-V_it_runs": "from the separate reactants to saddle 2", "its_parts_by_ωB97M-V_kJ_per_mol": {"energy_in_a_vacuum": -38.3, "the_continuum": 18.0, "zero_point_energy": 2.4, "thermal_enthalpy": -4.1, "minus_T_times_entropy": 64.5}, "the_same_rise_by_the_structures'_B3LYP-D4_kJ_per_mol": 37.5, "the_same_rise_in_repeats_kJ_per_mol": {"ωB97M-V/def2-QZVPPD": 48.2, "ωB97M-V by Psi4": 43.0}}, "rates": [{"celsius": 25, "barrier_by_ωB97M-V_kJ_per_mol": 42.6, "log10_of_the_rate_per_second_with_1_mol_per_L_of_etchant": {"ωB97M-V": 5.3, "PBE0-D3(BJ)": 6.0, "r²SCAN-D4": 7.2, "LC-ωPBE-D3(BJ)": 6.4, "ωB97M-V in C-PCM": 4.5}, "log10_of_the_dilute_rate_constant_from_the_separate_reactants_by_ωB97M-V_L_per_mol_s": 5.3}, {"celsius": 80, "barrier_by_ωB97M-V_kJ_per_mol": 54.3, "log10_of_the_rate_per_second_with_1_mol_per_L_of_etchant": {"ωB97M-V": 4.8, "PBE0-D3(BJ)": 5.4, "r²SCAN-D4": 6.4, "LC-ωPBE-D3(BJ)": 5.8, "ωB97M-V in C-PCM": 4.2}}, {"celsius": 160, "barrier_by_ωB97M-V_kJ_per_mol": 71.2, "log10_of_the_rate_per_second_with_1_mol_per_L_of_etchant": {"ωB97M-V": 4.4, "PBE0-D3(BJ)": 4.8, "r²SCAN-D4": 5.6, "LC-ωPBE-D3(BJ)": 5.1, "ωB97M-V in C-PCM": 3.8}}], "other_minima": [{"point": "intermediate 3", "what": "an adduct", "molecules": "Si₃H₁₁PNO₅F₃", "free_energy_at_25_C_kJ_per_mol": {"ωB97M-V": 1.2, "PBE0-D3(BJ)": 8.8, "r²SCAN-D4": 3.8, "LC-ωPBE-D3(BJ)": -4.4, "ωB97M-V in C-PCM": 6.3}, "energy_without_thermal_terms_by_ωB97M-V_kJ_per_mol": -79.0, "centre": "Si2", "centre's_charge": 1.94, "centre's_neighbours": [{"atoms": "Si2–N5", "group": "NH(Si)(Si), which leaves", "length_ang": 1.974, "bond_order": 0.44, "charge": -1.09, "hydrogen_bonds_accepted": 0}, {"atoms": "Si2–F1", "group": "F", "length_ang": 1.668, "bond_order": 0.55, "charge": -0.62, "hydrogen_bonds_accepted": 0, "angle_from_the_leaving_atom": 176}, {"atoms": "Si2–F3", "group": "F", "length_ang": 1.658, "bond_order": 0.55, "charge": -0.62, "hydrogen_bonds_accepted": 0, "angle_from_the_leaving_atom": 89}, {"atoms": "Si2–F4", "group": "F", "length_ang": 1.669, "bond_order": 0.54, "charge": -0.63, "hydrogen_bonds_accepted": 0, "angle_from_the_leaving_atom": 88}, {"atoms": "Si2–O12", "group": "O(P)", "length_ang": 1.77, "bond_order": 0.5, "charge": -0.97, "hydrogen_bonds_accepted": 0, "angle_from_the_leaving_atom": 86}, {"atoms": "Si2–O13", "group": "OH₂", "length_ang": 1.909, "bond_order": 0.38, "charge": -0.68, "hydrogen_bonds_accepted": 0, "angle_from_the_leaving_atom": 88}]}], "ways_into_side_wells": [{"from": "intermediate 2", "to": "intermediate 3", "point": "saddle 4", "what": "Between the two ends of its descents, Si2–O13 forms.", "unstable_mode_per_cm": "61i", "that_mode_mostly_changes": ["Si2–O13"], "free_energy_at_25_C_kJ_per_mol": {"ωB97M-V": 30.3, "PBE0-D3(BJ)": 36.2, "r²SCAN-D4": 31.3, "LC-ωPBE-D3(BJ)": 28.1, "ωB97M-V in C-PCM": 35.5}, "energy_without_thermal_terms_by_ωB97M-V_kJ_per_mol": -42.5, "centre": "Si2", "centre's_charge": 1.99, "centre's_neighbours": [{"atoms": "Si2–N5", "group": "NH(Si)(Si), which leaves", "length_ang": 1.947, "bond_order": 0.47, "charge": -1.09, "hydrogen_bonds_accepted": 0}, {"atoms": "Si2–F1", "group": "F", "length_ang": 1.664, "bond_order": 0.57, "charge": -0.6, "hydrogen_bonds_accepted": 0, "angle_from_the_leaving_atom": 170}, {"atoms": "Si2–F3", "group": "F", "length_ang": 1.631, "bond_order": 0.6, "charge": -0.59, "hydrogen_bonds_accepted": 0, "angle_from_the_leaving_atom": 86}, {"atoms": "Si2–F4", "group": "F", "length_ang": 1.618, "bond_order": 0.6, "charge": -0.58, "hydrogen_bonds_accepted": 0, "angle_from_the_leaving_atom": 93}, {"atoms": "Si2–O12", "group": "O(P)", "length_ang": 1.686, "bond_order": 0.61, "charge": -0.97, "hydrogen_bonds_accepted": 0, "angle_from_the_leaving_atom": 86}, {"atoms": "Si2–O13", "group": "OH₂", "length_ang": 2.879, "bond_order": 0.06, "charge": -0.71, "hydrogen_bonds_accepted": 1, "angle_from_the_leaving_atom": 83}]}], "net_reaction": {"about": "That bond's reaction with the neutral reagent, between separate molecules in the continuum with no explicit water, each at 1 mol/L but for water, which is pure. Against eight measured equilibria, ωB97M-V's net reactions are 28 kJ/mol (109%) too favourable for the four in which HF replaces a borate's OH, and 6 (47%) off on average for the rest.", "smiles": "F[Si](F)(F)N([SiH3])[SiH3] + O=P(O)(O)O >> O=P(O)(O)O[Si](F)(F)F + [SiH3]N[SiH3]", "free_energy_at_25_C_kJ_per_mol": {"ωB97M-V": -13.8, "PBE0-D3(BJ)": -12.5, "r²SCAN-D4": -17.3, "LC-ωPBE-D3(BJ)": -10.6, "CCSD(T)": -16.5, "ωB97M-V in C-PCM": -17.0}, "energy_without_thermal_terms_by_ωB97M-V_kJ_per_mol": -10.4}, "other_saddles_or_held_points": {"about": "These are the structures' own B3LYP-D4 energies, with no thermal terms, above the reactants' complex. None is on the paths above.", "list": [{"between": ["intermediate 3", "an adduct"], "is_a_saddle": true, "energy_kJ_per_mol": -18.2, "changing_bonds_ang": ["O–H 1.11", "O–H 1.34"]}, {"between": ["the products' complex", "intermediate 3"], "is_a_saddle": true, "energy_kJ_per_mol": -0.3, "changing_bonds_ang": ["Si–N 3.20"]}, {"between": ["the products' complex", "an adduct"], "is_a_saddle": true, "energy_kJ_per_mol": 16.1, "changing_bonds_ang": ["Si–N 2.67"]}]}, "starts_in_the_search": 11345, "series": ["Si–N(SiH₃)₂, with NH₂ or F on the centre, in which what changes is the number of F groups on the centre", "SiF₃ bound to N, in which what changes is the group that leaves", "SiF₃ bound to SiH₃ through a bridge, in which what changes is the bridge", "SiF₃–N(SiH₃)₂ with each etchant"], "structures_ang": {"the separate cluster": ["F -1.927 -1.935 0.408", "Si -1.650 -0.385 0.175", "F -2.467 0.034 -1.125", "F -2.358 0.335 1.406", "N -0.030 0.000 -0.006", "Si 1.137 -0.373 1.275", "Si 0.601 0.782 -1.466", "H 1.771 0.876 1.752", "H 2.174 -1.291 0.753", "H 0.373 -1.018 2.368", "H 2.046 0.982 -1.212", "H 0.401 -0.089 -2.646", "H -0.073 2.082 -1.682"], "the reactants' complex": ["F -0.806 -1.214 -1.611", "Si 0.456 -1.850 -0.867", "F -0.028 -3.104 -0.024", "F 1.248 -2.503 -2.102", "N 1.489 -0.794 -0.068", "Si 1.667 -0.683 1.690", "Si 2.566 0.270 -0.986", "O -1.151 1.611 0.475", "P -1.915 0.411 1.104", "O -2.247 0.880 2.579", "O -3.273 0.385 0.278", "O -1.229 -0.895 1.161", "O -0.784 1.709 -2.055", "H 3.128 -0.516 1.911", "H 1.214 -1.928 2.339", "H 0.999 0.506 2.253", "H 3.942 -0.278 -1.020", "H 2.035 0.387 -2.362", "H 2.582 1.590 -0.315", "H -1.022 1.629 -0.542", "H -2.693 1.742 2.660", "H -3.818 -0.411 0.411", "H -0.892 0.812 -2.413", "H -1.466 2.242 -2.497"], "saddle 1": ["F -1.289 1.263 -1.132", "Si -1.800 -0.164 -0.604", "F -3.298 0.298 -0.170", "F -2.171 -1.151 -1.800", "N -1.166 -0.808 0.821", "Si -1.649 -0.121 2.371", "Si -0.118 -2.221 0.889", "O 1.619 1.132 -2.657", "P 1.615 0.000 -1.549", "O 2.077 0.743 -0.271", "O 2.766 -1.028 -1.877", "O 0.339 -0.754 -1.479", "O 0.641 2.610 0.700", "H -2.824 -0.823 2.941", "H -1.969 1.311 2.186", "H -0.503 -0.265 3.299", "H -0.469 -2.890 2.171", "H -0.406 -3.153 -0.220", "H 1.319 -1.884 0.947", "H 1.223 0.881 -3.511", "H 1.494 1.510 0.099", "H 3.661 -0.654 -1.963", "H 1.070 3.479 0.646", "H -0.164 2.688 0.162"], "intermediate 1": ["F -2.062 -0.141 0.465", "Si -0.723 0.802 0.558", "F -1.657 2.106 1.051", "F 0.031 0.788 2.015", "N -0.094 1.607 -0.827", "Si -0.406 3.330 -0.999", "Si 0.798 0.747 -2.070", "O 1.865 -2.632 -0.160", "P 1.095 -1.740 0.863", "O 2.218 -1.076 1.731", "O 0.251 -0.708 0.143", "O 0.274 -2.692 1.732", "O -2.172 -2.799 1.369", "H 0.414 3.815 -2.135", "H -1.826 3.627 -1.304", "H 0.007 4.084 0.207", "H 0.974 1.686 -3.204", "H 0.054 -0.430 -2.576", "H 2.147 0.320 -1.625", "H 2.475 -2.179 -0.773", "H 1.917 -0.346 2.306", "H -0.781 -2.773 1.560", "H -2.376 -1.932 0.968", "H -2.422 -3.462 0.704"], "saddle 2": ["F -0.886 -2.002 1.784", "Si -0.138 -0.805 0.977", "F -1.663 -0.253 0.440", "F 1.345 -1.351 1.534", "N 0.373 -0.975 -0.741", "Si -0.841 -1.822 -1.779", "Si 2.087 -1.442 -1.050", "O 0.136 2.910 2.890", "P -0.537 2.084 1.739", "O 0.138 0.675 1.746", "O -2.026 1.910 2.233", "O -0.383 2.798 0.450", "O 0.416 1.412 -1.593", "H -0.065 -2.597 -2.772", "H -1.647 -2.739 -0.951", "H -1.682 -0.816 -2.457", "H 2.338 -2.835 -0.631", "H 2.981 -0.476 -0.386", "H 2.257 -1.330 -2.517", "H 0.080 2.537 3.789", "H 0.097 2.023 -0.851", "H -2.549 1.279 1.701", "H -0.178 1.547 -2.352", "H 0.349 0.271 -1.203"], "intermediate 2": ["F 0.277 2.723 -0.830", "Si 0.283 1.574 0.359", "F 1.606 2.208 1.052", "F -1.164 2.037 0.916", "N 0.295 0.206 1.788", "Si 1.973 -0.366 2.231", "Si -0.826 -1.192 1.438", "O 0.494 -1.548 -2.338", "P 0.676 0.024 -2.228", "O 1.978 0.536 -2.687", "O -0.532 0.583 -3.028", "O 0.405 0.293 -0.691", "O -2.883 0.250 -2.061", "H 1.803 -1.691 2.866", "H 2.546 0.605 3.179", "H 2.740 -0.482 0.978", "H -1.982 -0.700 0.670", "H -1.243 -1.714 2.756", "H -0.038 -2.196 0.702", "H 1.165 -2.078 -1.874", "H -0.073 0.683 2.624", "H -1.468 0.424 -2.639", "H -2.889 0.506 -1.123", "H -3.143 -0.685 -2.062"], "saddle 3": ["F -0.467 2.883 -1.086", "Si -0.518 1.737 0.044", "F 0.883 2.004 0.750", "F -1.777 2.235 0.873", "N -0.598 0.023 1.861", "Si 1.002 -0.720 2.031", "Si -1.985 -1.039 1.569", "O 0.029 -1.702 -1.974", "P -0.566 -0.271 -2.286", "O 0.585 0.453 -3.029", "O -1.853 -0.253 -2.996", "O -0.683 0.391 -0.838", "O 2.811 0.638 -1.798", "H 1.848 0.175 2.848", "H 1.582 -0.920 0.686", "H 0.885 -2.043 2.695", "H -1.523 -2.105 0.652", "H -3.095 -0.275 0.964", "H -2.441 -1.647 2.842", "H -0.551 -2.303 -1.472", "H -0.780 0.645 2.658", "H 1.492 0.524 -2.543", "H 2.799 0.043 -1.029", "H 2.920 1.527 -1.422"], "the products' complex": ["F 2.497 2.959 -0.863", "Si 1.882 1.399 -0.994", "F 3.355 0.783 -0.633", "F 1.546 1.638 -2.567", "N -1.462 0.053 0.641", "Si -2.064 0.067 2.363", "Si -2.605 0.383 -0.743", "O 2.440 -1.654 0.594", "P 1.336 -1.649 -0.548", "O 0.069 -2.162 0.033", "O 1.888 -2.535 -1.744", "O 1.251 -0.257 -1.172", "O 0.737 1.676 0.182", "H -0.893 -0.234 3.206", "H -2.604 1.420 2.598", "H -3.107 -0.972 2.441", "H -3.651 -0.655 -0.667", "H -1.796 0.290 -1.970", "H -3.143 1.737 -0.514", "H 1.946 -3.488 -1.555", "H 0.738 2.572 0.554", "H -0.985 -0.875 0.459", "H 3.283 -1.231 0.349", "H -0.659 0.734 0.552"], "intermediate 3": ["F 0.598 -1.356 -2.361", "Si -0.373 -0.438 -1.362", "F -0.481 0.827 -2.428", "F -1.777 -1.168 -1.892", "N -1.469 0.585 -0.079", "Si -0.757 2.193 0.413", "Si -2.109 -0.320 1.369", "O 2.170 -1.642 0.627", "P 2.351 -0.280 0.046", "O 3.490 -0.184 -1.042", "O 2.903 0.813 1.037", "O 1.024 0.262 -0.531", "O -0.300 -1.845 -0.074", "H -0.036 2.826 -0.699", "H 0.095 1.945 1.592", "H -1.921 3.020 0.802", "H -2.854 -1.506 0.915", "H -0.982 -0.620 2.266", "H -3.030 0.634 2.031", "H 0.628 -1.987 0.308", "H 3.451 -0.867 -1.735", "H -2.305 0.815 -0.637", "H -0.651 -2.701 -0.374", "H 2.338 0.996 1.809"], "saddle 4": ["F -1.651 -1.656 1.117", "Si -0.243 -1.109 0.419", "F -0.437 -2.177 -0.798", "F 0.778 -1.757 1.494", "N 1.208 -0.357 -0.640", "Si 2.671 -1.449 -0.776", "Si 1.698 1.356 -0.215", "O -1.252 2.640 2.032", "P -1.719 1.330 1.551", "O -2.317 0.504 2.763", "O -2.829 1.389 0.445", "O -0.558 0.471 0.918", "O -1.866 0.145 -1.601", "H 3.536 -1.089 0.365", "H 3.314 -1.121 -2.063", "H 2.237 -2.855 -0.729", "H 2.956 1.562 -0.970", "H 0.666 2.286 -0.697", "H 1.973 1.419 1.228", "H -1.450 0.721 -2.263", "H -2.543 -0.419 2.540", "H 0.808 -0.303 -1.590", "H -2.414 -0.479 -2.104", "H -2.567 0.946 -0.428"]}, "run_times": ["search by a learned potential (OrbMol-v2) plus a model of solvation (24 atoms): 601 s on 32 vCPUs (AMD EPYC).", "convergence of saddles, with the descents to their ends, by B3LYP-D4 in C-PCM water, in PySCF, 7 runs (24 atoms): 343 to 1,226 s each on 16 vCPUs (AMD EPYC, Intel Xeon).", "relaxation of the lowest candidates by B3LYP-D4 in C-PCM water, in PySCF, 5 runs (24 atoms): 397 to 661 s each on 16 vCPUs (AMD EPYC).", "vibrations by B3LYP-D4 in C-PCM water, in PySCF, 9 runs (24 atoms): 380 to 693 s each on 32 vCPUs (AMD EPYC).", "def2-TZVPD single points in PySCF, in four functionals in SMD water, and in ωB97M-V also in C-PCM and a vacuum, 11 runs (24 atoms): 376 to 710 s each on 8 vCPUs (AMD EPYC, Intel Xeon).", "search by a learned potential (OrbMol-v2) plus a model of solvation, 4 runs (11 to 13 atoms): 78 to 210 s each on 16 vCPUs (AMD EPYC, Intel Xeon).", "relaxation of the lowest candidates by B3LYP-D4 in C-PCM water, in PySCF, 5 runs (8 to 13 atoms): 53 to 437 s each on 4 vCPUs (AMD EPYC).", "vibrations by B3LYP-D4 in C-PCM water, in PySCF, 2 runs (11 to 13 atoms): 85 to 154 s each on 16 vCPUs (AMD EPYC, Intel Xeon).", "vibrations by B3LYP-D4 in C-PCM water, in PySCF, 3 runs (8 to 11 atoms): 79 to 162 s each on 4 vCPUs (AMD EPYC).", "search by a learned potential (OrbMol-v2) plus a model of solvation, 2 runs (8 to 10 atoms): 133 to 161 s each on 4 vCPUs (AMD EPYC).", "ωB97M-V/def2-QZVPPD single point in SMD water, in PySCF, 9 runs (24 atoms): 219 to 474 s each on 16 vCPUs (AMD EPYC, Intel Xeon).", "def2-TZVPD single points in PySCF, in four functionals in SMD water, and in ωB97M-V also in C-PCM and a vacuum, 5 runs (8 to 13 atoms): 84 to 198 s each on 4 vCPUs (AMD EPYC).", "ωB97M-V/def2-QZVPPD single point in SMD water, in PySCF, 2 runs (11 to 13 atoms): 90 to 142 s each on 4 vCPUs (AMD EPYC, Intel Xeon)."]}